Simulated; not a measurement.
{"formula": "Sr2Ag5Ga3", "space_group": "P-4m2", "property": "optical response and colour of a metal", "method": {"name": "r²SCAN", "program": "dft", "known_error": "In our tests on 21 metals, its reflectance near 633 nm missed the measured one by 4 percentage points in the median, but by 19 to 28 in copper, TiN and AuAl₂, and in an earlier test by 38 in VN."}, "notes": ["The spectrum is that of independent particles, without local fields or spin–orbit coupling. The free electrons' damping isn't calculated, but taken as 0.1 eV. The transitions between bands are smeared by 0.1 eV, and their lifetimes, which would smooth peaks and dips, are left out.", "A reflectance is a flat surface's at normal incidence, and the colour is that of its mirror reflection in daylight. They and ε are means over polarisations. The film is free-standing and has that mean ε, and the sunlight is AM1.5G. The sphere is far smaller than the wavelength, and a value for a range is a mean over photon energy. The dip is the lowest clear local minimum from 390 to 750 nm, and its place is only rough.", "r²SCAN puts the filled d bands of Ag too high, so any transitions from them begin too low, in a true metal by some tenths of an eV.", "The lowest plasmon is taken as the first energy at which ε₁ rises through zero with an ε₂ under 2, or under 5 if that zero is sharp. The strongest peak of energy loss can lie far higher. Over 8 eV ε₁ often grazes zero, so the plasmon can be many eV wide, and another zero could have counted. Its energy hasn't been tested against measurement."], "structure": {"cell": {"a": 4.378, "c": 11.539}, "sites": [["Sr", "2g", 0, 0.5, 0.2597], ["Ag", "1a", 0, 0, 0], ["Ag", "1b", 0.5, 0.5, 0], ["Ag", "1c", 0.5, 0.5, 0.5], ["Ag", "2g", 0, 0.5, 0.8514], ["Ga", "1d", 0, 0, 0.5], ["Ga", "2g", 0, 0.5, 0.6274]], "relaxed_in": "r²SCAN", "starting_structure": "a calculated one from the Alexandria database"}, "values": {"unscreened_plasma_energy_of_free_electrons_eV": 4.38, "least_unscreened_plasma_energy_over_polarisations_eV": 3.18, "polarisation_of_plasmon_and_onset": "across c", "lowest_plasmon_eV": 9.25, "interband_onset_eV": null, "reflectance_percent": {"450 nm": 65, "550 nm": 69, "633 nm": 69, "650 nm": 68}, "permittivity_at_633_nm": {"ε1": -11, "ε2": 18}, "dip_in_reflectance": {"wavelength_nm": 720, "reflectance_percent": 64}, "interband_ε2": {"0.5 eV": 68, "0.75 eV": 65, "1 eV": 41, "1.25 eV": 26, "1.5 eV": 22, "2 eV": 18, "3 eV": 5.6, "5 eV": 4.8}, "plasmonic_quality_−ε1/ε2_at_633_nm": 0.57, "colour_CIELAB": {"L*": 86, "a*": -1, "b*": 3, "C*": 3}, "sunlight_absorbed_by_an_opaque_piece_percent": 31, "daylight_through_a_10_nm_film_percent": 28, "width_of_hyperbolic_range_eV": 0.0, "absorption_of_a_small_sphere_in_water_um2_per_um3": {"400 to 700 nm": 23, "700 to 1350 nm": 5.1}, "mean_interband_ε2_from_800_to_2500_nm": 43}, "ground_state": {"method": "r²SCAN", "program": "dft", "energy_above_hull_meV_per_atom": 35, "magnetic_order": "none"}, "notes_on_the_results": {"notes": ["The free electrons' plasma energy is 4.38 eV (4.9 across c and 3.2 along c). The plasmon is given for light polarised across c, where the crystal conducts best. With the transitions between bands, the lowest plasmon lies at 9.25 eV, where that polarisation's ε₁ rises through zero and ε₂, with the free electrons' part, is 1.3. By axis, the lowest plasmons are: none under 8 eV across c and 3.89 eV (a zero at 0.27 eV is too damped) along c.", "Up to 8 eV, the mean ε₂ of the transitions between bands has a local peak of 6.3 at 4.2 eV. For light polarised across c, the ε₂ of the transitions between bands is already over 1 at 0.3 eV, the lowest energy that is looked at, so no onset is given. A clear window, in which it stays under 1 just above the plasmon, is looked for only where the plasmon lies under 5 eV.", "At 633 nm, by axis, ε is −6.3 + 23i across c and −19 + 9.1i along c. Depending on the polarisation, it reflects 62% across c and 83% along c, a contrast of 21 points.", "Between 0.5 and 5 eV, a small sphere of it in water absorbs with its most prominent peak at 3.48 eV, where its cross-section for each volume is 91 μm² per μm³ and ε is −2.1 + 3.4i for the polarisation that absorbs most. The sphere's plasmon needs ε₁ near −3.5 and a small ε₂.", "From 3.90 eV to 4.77 eV, ε₁ is negative for one polarisation and positive for another, and that is the widest of several such stretches. But to count as hyperbolic it has to be larger in size than ε₂ in both, and no such range is 0.05 eV wide. Within that stretch it comes nearest at 4.22 eV, where ε is −2.0 + 6.7i across c and 1.6 + 5.5i along c."]}, "run_times": {"this_property": ["r²SCAN single point with independent-particle optics (10 atoms, 294 k-points, 147-point k-mesh for the optics, 153 bands, k·p interpolation between the k-points): 1.7 min on 4 vCPUs (AMD EPYC)."]}}